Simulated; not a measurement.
{"formula": "Ga2GeO4", "space_group": "Ama2", "property": "Seebeck coefficient against doping and temperature", "of": {"carriers": "electrons"}, "method": {"name": "Boltzmann equation at a constant relaxation time, on HSE06's bands with spin–orbit coupling, as our own script fitted them to its levels and r²SCAN's", "program": "The DFT code and BoltzTraP2 26.3.1", "known_error": "In our only tests with gaps over 1 eV in r²SCAN, on three oxides and TiCoSb, whose gaps reach 2.2 eV, it fell short of all 14 measured coefficients, typically by a third. Our checks add no k-points between the lines that a note describes, so a value can occasionally be off by several times what they show, above all where many bands cross near an edge, as in a supercell."}, "notes": ["Each mass is that of one parabolic band with as many electrons and the same conductivity or Seebeck coefficient.", "The values without an axis are for grains of all orientations side by side.", "While one sign of carrier conducts, the coefficient depends on how the relaxation time changes with energy, and not on its length. The second set of values has scattering in proportion to the density of states, which in doped crystals missed measurements by more, nearly always falling short, and sometimes had the wrong sign.", "Doping only moves the Fermi level in the static crystal's bands, which is crude at 10²¹ per cm³. Phonon drag and polarons are left out, and whether the crystal can be so doped or so heated isn't calculated.", "The remaining notes are on the crystal's structure and ground state.", "The gap in r²SCAN is typically 20 to 30% too narrow, by our tests."], "caution": "Some of these results are doubtful; see the notes after them.", "structure": {"cell": {"a": 8.284, "b": 9.78, "c": 5.077}, "sites": [["Ga", "8c", 0.0505, 0.1667, 0], ["Ge", "4b", 0.25, 0.0807, 0.4879], ["O", "4a", 0, 0, 0.1148], ["O", "4b", 0.25, 0.1902, 0.1768], ["O", "8c", 0.0786, 0.1971, 0.6438]], "relaxed_in": "r²SCAN", "starting_structure": "a guess, made by putting other elements into another crystal's structure, and relaxing or resizing it with learned potentials"}, "values": {"net_doping_per_cm3": [1e+18, 1e+19, 1e+20, 1e+21], "seebeck_coefficient_microvolt_per_K": {"300 K": [-610, -414, -236, -108], "600 K": [-745, -547, -352, -175], "900 K": [-799, -600, -403, -212]}, "seebeck_coefficient_with_scattering_by_density_of_states_microvolt_per_K": {"300 K": [-486, -291, -117, -24], "600 K": [-635, -438, -248, -114], "900 K": [-735, -537, -343, -185]}, "seebeck_coefficient_by_axis_microvolt_per_K": {"a": {"300 K": [-609, -414, -240, -120], "600 K": [-750, -552, -357, -178], "900 K": [-796, -598, -401, -207]}, "b": {"300 K": [-606, -410, -228, -93], "600 K": [-747, -549, -355, -187], "900 K": [-814, -616, -419, -232]}, "c": {"300 K": [-614, -418, -239, -101], "600 K": [-736, -538, -343, -162], "900 K": [-788, -590, -392, -201]}}, "conductivity_over_relaxation_time_1e18_per_ohm_m_s": {"300 K": [0.022, 0.22, 2.1, 16], "600 K": [0.015, 0.15, 1.5, 13], "900 K": [0.013, 0.13, 1.3, 12]}, "conductivity_over_relaxation_time_by_axis_1e18_per_ohm_m_s": {"a": {"300 K": [0.029, 0.29, 2.7, 21], "600 K": [0.021, 0.21, 2.0, 18], "900 K": [0.017, 0.17, 1.7, 16]}, "b": {"300 K": [0.018, 0.18, 1.7, 11], "600 K": [0.012, 0.12, 1.1, 9.7], "900 K": [0.01, 0.1, 1.0, 9.5]}, "c": {"300 K": [0.021, 0.2, 2.0, 15], "600 K": [0.014, 0.14, 1.4, 11], "900 K": [0.011, 0.11, 1.1, 9.7]}}, "fermi_level_above_the_conduction_band_bottom_eV": {"300 K": [-0.1, -0.04, 0.02, 0.12], "600 K": [-0.3, -0.18, -0.06, 0.08], "900 K": [-0.52, -0.34, -0.16, 0.04]}, "conductivity_mass_in_electron_masses": {"300 K": [1.3, 1.3, 1.3, 1.8], "600 K": [1.8, 1.8, 1.9, 2.2], "900 K": [2.2, 2.2, 2.2, 2.4]}, "seebeck_mass_in_electron_masses": {"300 K": [2.5, 2.5, 2.8, 3.9], "600 K": [3.5, 3.5, 3.6, 3.9], "900 K": [3.5, 3.5, 3.6, 3.6]}, "highest_power_factor_over_relaxation_time_1e10_W_per_m_K2_s": {"300 K": 18, "600 K": 40, "900 K": 53}, "doping_at_that_power_factor_per_cm3": {"300 K": 7e+20, "600 K": 1e+21, "900 K": 1e+21}, "seebeck_coefficient_at_that_power_factor_microvolt_per_K": {"300 K": -124, "600 K": -175, "900 K": -212}, "gap_of_these_bands_eV": 4.64}, "ground_state": {"method": "r²SCAN", "program": "dft", "energy_above_hull_meV_per_atom": 124, "magnetic_order": "none"}, "notes_on_the_results": {"notes": ["The bands are r²SCAN's, corrected by a fit to HSE06's own levels at 41 k-points. Near the edges the fit misses a point that is left out of it by about 2 meV, on average.", "The bands have a gap of 4.64 eV, against a gap of 3.86 eV in r²SCAN with spin–orbit coupling.", "Within 0.3 eV of their bottom, the conduction bands have minima at a point near k = (0, 0.6, 0) (2 valleys, in one spin–orbit branch), at a point near k = (0, 0.62, 0) (2 valleys, in one spin–orbit branch, 0.03 eV higher), at Γ (one valley, 0.06 eV higher), at the zone-boundary point k = (0, 0.5, 0.5) (2 valleys, 0.09 eV higher) and further off at other points. Here k is in the reciprocal axes of the conventional cell. Valleys with a barrier of under 15 meV between them count as one. Where the coupling parts the spins, a valley that is named for a point may lie beside it. Where two bands cross, the interpolation can make the crossing look like a valley.", "The sums count the calculated bands' states within 1.2 eV of the band edges, with BoltzTraP2's limit on the Fermi function's argument (fd._FD_XMAX) set to 60. For the second set, our script finds the mean squared velocity at each energy in bins of 0.005 meV, on up to eight randomly shifted k-meshes.", "BoltzTraP2 interpolated the bands from 546 k-points that symmetry leaves distinct, and misses further points near the edges by about 1 meV. The crystal's lattice planes lie up to 8.3 Å apart, so each k-point near a band edge was put on a line of 16 across the zone, at right angles to those planes. As a check, the sums were repeated with lines of half as many, and with a Fourier series that is smoother from one line to the next, each time with other random shifts. That changes the given tables of Seebeck coefficients and conductivities by 1% or less, with a coefficient's size taken as at least 86 μV/K and at most 500.", "The highest power factor is sought among the dopings of 10¹⁷ to 10²¹ per cm³ that give the coefficient the carriers' own sign, and leave the Fermi level within 0.5 eV of the gap. At 600 and 900 K it is still rising at one of those limits."]}, "run_times": {"this_property": ["r²SCAN+SOC single point with band energies, 6 runs (14 atoms, 48 k-points): from 11 s (bands at 21 k-points) to 36 s (bands at 94 k-points) on 16 vCPUs (AMD EPYC), summing to 2.1 min.", "Gaussian-process model of a hybrid's correction to the bands, 3 runs: 1 to 2 s each on 4 vCPUs (AMD EPYC), summing to 4 s.", "HSE06+SOC single point with band energies, 2 runs (14 atoms, 24 k-points, light settings): 2.0 min (bands at 12 k-points) and 2.3 min (bands at 18 k-points) on 16 vCPUs (AMD EPYC).", "r²SCAN+SOC single point with band energies, 3 runs (14 atoms, 48 k-points): from 54 s (bands at 118 k-points) to 1.7 min (bands at 117 k-points) on 16 vCPUs (Intel Xeon), summing to 3.5 min.", "BoltzTraP2, band interpolation and Boltzmann transport, 3 runs (14 atoms, 10 bands): from 23 s (307 irreducible k-points) to 27 s (546 irreducible k-points) on 4 vCPUs (AMD EPYC), summing to 76 s.", "BoltzTraP2, band interpolation and search for valleys (14 atoms, 10 bands, 199 irreducible k-points): 5 s on 4 vCPUs (AMD EPYC).", "Together these used 2.7 vCPU-hours."]}}